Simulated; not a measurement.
{"formula": "C11H17ClPd", "space_group": "P-1", "property": "refractive index and optical absorption", "method": {"name": "r²SCAN+rVV10 by independent particles, moved to HSE06's gap, without excitons, local fields, phonons or spin–orbit coupling", "program": "dft", "known_error": "In our tests on three crystals of molecules or rare-gas atoms the refractive index was 6 to 9% too high, partly because their relaxed cells are denser than the measured ones."}, "notes": ["If this gap lies between the filled and the empty d levels of Pd, excitations within that shell can absorb light far below it.", "The onsets rest on HSE06's gap, which is too narrow in such crystals, and leave out excitons, which lower a real edge and so take back much of that error, or reverse it. In our two tests, that gap lay 0.3 and 0.4 eV above the measured edge of absorption.", "Coordinates of k are in the reciprocal axes of the conventional cell.", "The remaining notes are on the crystal's structure and ground state.", "In a crystal of molecules, the gap in r²SCAN+rVV10 was typically 35 to 45% narrower than by G₀W₀ in our tests."], "values": {"refractive_index_at_long_wavelengths": 1.81, "electronic_permittivity": 3.29, "refractive_index_at_589_nm": 1.86, "refractive_index_at_589_nm_by_polarisation": {"at 50° from a": 1.76, "at 24° from b": 1.87, "at 40° from a": 1.93}, "birefringence_at_long_wavelengths": 0.141, "birefringence_at_589_nm": 0.171, "abbe_number": 27, "onset_of_direct_absorption_at_1_per_μm_eV": 4.28, "onset_above_band_gap_eV": 0.03, "onset_of_direct_absorption_at_10_per_μm_eV": 4.3, "direct_absorption_at_589_nm_per_μm": 0, "efficiency_of_an_ideal_solar_cell_0.5_μm_thick_by_direct_absorption_percent": 0.0}, "structure": {"cell": {"a": 6.565, "b": 7.286, "c": 10.968, "alpha": 81.36, "beta": 73.94, "gamma": 89.95}, "sites": [["Pd", "2i", 0.1625, 0.055, 0.1019], ["C", "2i", 0.0413, 0.6412, 0.7438], ["C", "2i", 0.1643, 0.2626, 0.2249], ["C", "2i", 0.2176, 0.7299, 0.3827], ["C", "2i", 0.224, 0.1576, 0.3381], ["C", "2i", 0.3144, 0.3094, 0.106], ["C", "2i", 0.3387, 0.7247, 0.242], ["C", "2i", 0.3808, 0.9308, 0.1848], ["C", "2i", 0.386, 0.8566, 0.4062], ["C", "2i", 0.4015, 0.0247, 0.2996], ["C", "2i", 0.4131, 0.2548, 0.6317], ["C", "2i", 0.4473, 0.3488, 0.7431], ["H", "2i", 0.0338, 0.541, 0.6796], ["H", "2i", 0.0741, 0.5657, 0.8291], ["H", "2i", 0.0622, 0.79, 0.3945], ["H", "2i", 0.0818, 0.0797, 0.4015], ["H", "2i", 0.1736, 0.7396, 0.6928], ["H", "2i", 0.1979, 0.5933, 0.4429], ["H", "2i", 0.2661, 0.6432, 0.1888], ["H", "2i", 0.2653, 0.2572, 0.3945], ["H", "2i", 0.2776, 0.4132, 0.0341], ["H", "2i", 0.2687, 0.1649, 0.6618], ["H", "2i", 0.3182, 0.3144, 0.8312], ["H", "2i", 0.3524, 0.8958, 0.5019], ["H", "2i", 0.4008, 0.3584, 0.551], ["H", "2i", 0.4608, 0.5003, 0.7173], ["H", "2i", 0.4441, 0.9008, 0.7252], ["H", "2i", 0.4812, 0.2824, 0.0931], ["H", "2i", 0.4757, 0.048, 0.8966], ["Cl", "2i", 0.0942, 0.7906, 0.0121]], "relaxed_in": "r²SCAN+rVV10", "starting_structure": "a measured one from the Crystallography Open Database"}, "ground_state": {"method": "r²SCAN+rVV10", "program": "dft", "energy_above_hull_meV_per_atom": 97, "magnetic_order": "none"}, "notes_on_the_results": {"notes": ["Every transition is moved up by 1.08 eV, which makes the least direct gap 4.28 eV, as in HSE06. The band gap in HSE06 is 4.24 eV, and without phonons nothing is absorbed between the two.", "The transition across r²SCAN+rVV10's least direct gap, at a point near k = (−0.14, 0.43, 0.28), is weak: its Kane energy 2|p|²/m is 0.17 eV, as a mean over polarisations. The first transition at that point whose mean Kane energy is 1 eV or more lies 1.28 eV higher. But absorption is strong just above that gap, so the transition across the least direct gap doesn't describe the edge.", "Some polarisation reaches 1 per μm at 4.28 eV, and at 4.87 eV all of them do, a spread of 0.59 eV. The first polarisation lies at 36° from a and the last at 35° from b, 79° apart.", "Up to 11 eV, the mean ε₂, smoothed by 0.1 eV, has 5 peaks, of which the lowest in energy and the most prominent are 1.4 at 4.7 eV, 2.2 at 5.1 eV, 3.0 at 5.6 eV and 3.9 at 6.2 eV."]}, "run_times": {"this_property": ["HSE06 single point with band energies (60 atoms, 12 k-points, bands at 7 k-points): 38 s on 16 vCPUs (Intel Xeon).", "r²SCAN+rVV10 single point with independent-particle optics (60 atoms, 36 k-points, 227 bands, k·p interpolation between the k-points): 54 s on 16 vCPUs (Intel Xeon).", "r²SCAN+rVV10 single point with independent-particle optics (60 atoms, 36 k-points, 1 k-point for the optics, 90 empty bands): 16 s on 16 vCPUs (AMD EPYC).", "Together these used 29 vCPU-minutes."]}}